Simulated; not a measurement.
{"formula": "CaFe2SiC", "space_group": "Cmcm", "property": "plasma frequency and Fermi velocity", "method": {"name": "r²SCAN", "program": "The DFT code and BoltzTraP2 26.3.1", "known_error": "In our tests on 28 metals, its plasma frequencies missed the measured ones by 13% in the median and were mostly too high, most of all in the magnets Fe and FeSn, at 1.7 and 2.6 times the measured."}, "notes": ["BoltzTraP2 interpolated the bands from 910 irreducible k-points. The sums over the Fermi surface are at 300 K, without spin–orbit coupling. The plasma frequency is Drude's, unscreened. All electrons are taken to have one mean free path λ, which isn't calculated. Correlations that make electrons heavier are left out.", "These are the figures of the magnetic order that is given, and can change much with that order.", "The remaining notes are on the crystal's structure and ground state.", "r²SCAN puts the magnetic metals Cr, Fe and Co too low in energy beside many of their compounds, so one that has been made can seem unstable, most of all where that element is among its competing phases.", "r²SCAN can give a metal moments that are too large, or that the real one lacks, and can choose the wrong order."], "structure": {"cell": {"a": 3.679, "b": 10.471, "c": 7.027}, "sites": [["Ca", "4c", 0, 0.4564, 0.25], ["Fe", "8f", 0, 0.1667, 0.0556], ["Si", "4c", 0, 0.7328, 0.25], ["C", "4a", 0, 0, 0]], "relaxed_in": "r²SCAN", "starting_structure": "a calculated one, made by putting other elements into a structure from the Materials Project or the Crystallography Open Database and relaxing it with the learned potential PET-OMat"}, "values": {"plasma_frequency_eV": 2.44, "rms_fermi_velocity_1e5_m_per_s": 2.58, "resistivity_times_mean_free_path_1e-16_ohm_m2": 24.3, "lowest_plasma_frequency_eV": 1.33, "highest_plasma_frequency_eV": 3.22, "resistivity_times_mean_free_path_along_best_axis_1e-16_ohm_m2": 14.7, "resistivity_times_mean_free_path_along_worst_axis_1e-16_ohm_m2": 59.1}, "ground_state": {"method": "r²SCAN", "program": "dft", "energy_above_hull_meV_per_atom": 140, "magnetic_order": "antiferromagnetic"}, "notes_on_the_results": {"notes": ["The plasma frequency is 3.22 eV along c, 2.40 along a and 1.33 along b, with a root mean square of 2.44. On their own k-mesh, these sums have 0.46 states per eV and atom at the Fermi level.", "The resistivity times λ is 14.7 × 10⁻¹⁶ Ω m² along c, 26.1 along a and 59.1 along b, with a harmonic mean of 24.3."]}, "run_times": {"this_property": ["r²SCAN single point with band energies, 9 runs (20 atoms, 400 k-points, spin-polarised): from 33 s (bands at 60 k-points) to 81 s (bands at 320 k-points) on 16 vCPUs (AMD EPYC), summing to 9.2 min.", "BoltzTraP2, band interpolation and Boltzmann transport, 4 runs (20 atoms, 18 bands): from 4 s (60 irreducible k-points) to 7 s (910 irreducible k-points) on 4 vCPUs (Intel Xeon), summing to 19 s.", "Together these used 2.5 vCPU-hours."]}}